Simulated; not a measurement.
{"formula": "LiAcW2O8", "space_group": "P-1", "property": "relaxed structure and formation energy", "method": {"name": "r²SCAN", "program": "our DFT code", "known_error": "On oxides and halides in our tests, it missed measured formation enthalpies by 0.07 eV per atom and volumes by 1% on average."}, "notes": ["The values with spin–orbit coupling rest on a further run, with no atom moved. All the others leave it out. In our tests on six compounds, our DFT code and VASP differed by 0.01 eV per atom on average in the coupling's effect on the formation energy.", "The hull is built from a list of measured and predicted phases of these elements, in the same method. Most of those were relaxed by a learned potential and then loosely by DFT, which in a few left the potential's cell as it was.", "In our tests the cohesive energies of 22 transition metals missed by 0.4 eV per atom on average, and a compound carries its elements' errors in proportion.", "A label such as W1 counts that element's sites, in the structure's order.", "The formation energy is relative to bcc Li, fcc Ac, bcc W and O₂ molecules.", "Actinium has no stable isotope, so this crystal is radioactive.", "In a wide-gap oxide of Ti, V, Nb, Ta, Mo or W, the gap in r²SCAN is typically 0 to 15% below the measured edge of absorption, by our tests."], "structure": {"cell": {"a": 7.216, "b": 7.459, "c": 7.776, "alpha": 113.53, "beta": 115.95, "gamma": 90.81}, "sites": [["Li", "2i", 0.2581, 0.1686, 0.5025], ["Ac", "2i", 0.1893, 0.7874, 0.9583], ["W", "2i", 0.2504, 0.7904, 0.5174], ["W", "2i", 0.3611, 0.4048, 0.227], ["O", "2i", 0.0336, 0.7973, 0.5722], ["O", "2i", 0.1437, 0.4968, 0.3075], ["O", "2i", 0.1859, 0.1568, 0.0821], ["O", "2i", 0.1802, 0.8677, 0.3116], ["O", "2i", 0.3013, 0.4878, 0.0314], ["O", "2i", 0.3847, 0.6666, 0.7435], ["O", "2i", 0.4321, 0.0241, 0.7352], ["O", "2i", 0.4855, 0.3279, 0.5137]], "relaxed_in": "r²SCAN", "before_relaxation": {"source": "a guess, made by putting other elements into another crystal's structure, and relaxing or resizing it with learned potentials", "space_group": "P-1", "cell": {"a": 7.186, "b": 7.436, "c": 7.697, "alpha": 113.5, "beta": 115.8, "gamma": 90.95}, "sites": [["Li", "2i", 0.249, 0.1722, 0.4875], ["Ac", "2i", 0.1903, 0.7877, 0.961], ["W", "2i", 0.2534, 0.7922, 0.521], ["W", "2i", 0.3591, 0.4049, 0.2235], ["O", "2i", 0.0357, 0.795, 0.5768], ["O", "2i", 0.141, 0.4985, 0.3043], ["O", "2i", 0.1844, 0.1557, 0.083], ["O", "2i", 0.1844, 0.8744, 0.3166], ["O", "2i", 0.2991, 0.4847, 0.0235], ["O", "2i", 0.3853, 0.665, 0.7459], ["O", "2i", 0.4345, 0.0247, 0.7444], ["O", "2i", 0.4874, 0.3268, 0.5148]]}}, "values": {"formation_energy_eV_per_atom": -2.755, "energy_above_hull_meV_per_atom": 0, "cohesive_energy_eV_per_atom": 6.4, "band_gap_eV": 4.09, "gap_is_direct": false, "least_direct_gap_eV": 4.12, "density_g_per_cm3": 7.21, "volume_Å3_per_atom": 14.0, "magnetic_order": "none", "formation_energy_with_spin_orbit_eV_per_atom": -2.744, "band_gap_with_spin_orbit_eV": 4.04, "least_direct_gap_with_spin_orbit_eV": 4.05, "dimensions_of_bonding": 3, "is_polar": false, "nearest_neighbours_Å": {"W–O": 1.75, "Li–O": 1.96, "Ac–O": 2.53}, "neighbours": {"Li": "4 O (3 at 1.96 to 2.03 and 1 at 2.37 Å) [LiO₄, with angles of 74 to 128°]", "Ac": "8 O at 2.53 to 2.74 Å", "W1": "6 O at 1.78 to 2.18 Å [WO₆ octahedron, uneven bonds, angles 71 to 107°]", "W2": "6 O (5 at 1.75 to 2.01 and 1 at 2.32 Å) [WO₆ octahedron, uneven bonds, angles 75 to 104°]", "O1 and O4": "1 W at 1.78 to 1.79 Å, 1 Li at 1.97 to 2.03 Å and 1 Ac at 2.60 to 2.74 Å", "O2": "2 W at 1.97 and 2.01 Å (109° apart) and 1 Ac at 2.56 Å", "O3": "1 W at 1.82 Å and 2 Ac at 2.53 and 2.64 Å", "O5": "1 W at 1.75 Å and 1 Ac at 2.58 Å", "O6": "2 W at 1.86 and 2.17 Å (114° apart) and 1 Ac at 2.55 Å", "O7": "1 W at 1.81 Å, 1 Li at 2.37 Å and 1 Ac at 2.58 Å", "O8": "1 Li at 1.96 Å and 3 W (1 at 2.01, 1 at 2.18 and 1 at 2.32 Å)"}, "shortest_distances_of_other_pairs_Å": {"Li–W": 2.87, "W–W": 3.24, "Ac–W": 3.62, "Li–Ac": 3.77}, "lowest_mixture_of_other_formulas": [{"formula": "Ac2W2O9", "space_group": "P-1", "share_of_atoms": 0.542, "formation_energy_eV_per_atom": -3.066, "structure_is_by_analogy": true}, {"formula": "Li2W2O7", "space_group": "P-1", "share_of_atoms": 0.458, "formation_energy_eV_per_atom": -2.385, "structure_is_from": "the Materials Project"}], "energy_above_that_mixture_meV_per_atom": -1}, "notes_on_the_results": {"notes": ["DFT reaches this structure both by itself and after a learned potential has taken the relaxation's first steps. No distortion of lower symmetry was looked for, except any that an order of spins or orbitals brings, so the crystal may be unstable against one.", "Through its 4 O, Li shares an edge with 1 W, and corners with 3 Ac and 4 W. Through its 8 O, Ac shares edges with 1 Ac and 2 W, and corners with 3 Li and 6 W. Through its 6 O, W1 shares edges with 1 Li, 1 Ac and 2 W, and corners with 2 Li and 3 Ac. Through its 6 O, W2 shares edges with 1 Ac and 3 W, and corners with 2 Li and 3 Ac.", "Another structure of this formula, one built by analogy with a form of LiYW₂O₈, in space group P2/c, lies 16 meV per atom above the crystal.", "No moments survive from a start with parallel spins.", "The band gap is indirect, from the zone-boundary point k = (0.5, 0, −0.5) to a point near k = (0.11, −0.31, 0.48). The least direct gap lies at a point near k = (0.17, −0.27, 0.5). Here k is in the reciprocal axes of the conventional cell."]}, "run_times": {"relaxation_and_ground_state": ["The learned potential PET-MAD, first guess at the structure, which DFT may not use (24 atoms): 14 s on 4 vCPUs (AMD EPYC).", "Our DFT code, r²SCAN single point, 3 runs (24 atoms): from 15 s (120 k-points) to 46 s (36 k-points, spin-polarised) on 16 vCPUs, summing to 91 s.", "Our DFT code, r²SCAN single point (24 atoms, 3×3×3 k-mesh): 15 s on 4 vCPUs (AMD EPYC).", "Our DFT code, r²SCAN relaxation, 3 runs (24 atoms): from 54 s (3×3×3 k-mesh, 6 steps) to 85 s (36 k-points, 11 steps) on 16 vCPUs (Intel Xeon), summing to 3.5 min.", "Our DFT code, r²SCAN single point with band energies, 2 runs (24 atoms, 36 k-points): 28 s (bands at 38 k-points) and 34 s (bands at 125 k-points) on 16 vCPUs (Intel Xeon).", "Our DFT code, r²SCAN+SOC single point with band energies (24 atoms, 3×3×3 k-mesh, bands at 15 k-points): 73 s on 16 vCPUs (AMD EPYC).", "Together these used 2.0 vCPU-hours."]}}